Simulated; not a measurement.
{"formula": "Ca2SeS", "space_group": "P4/mmm", "property": "refractive index and optical absorption", "method": {"name": "r²SCAN by independent particles, moved to HSE06's gap, without excitons, local fields, phonons or spin–orbit coupling", "program": "dft", "known_error": "In our tests on 54 crystals with direct gaps over 1.2 eV, it missed the refractive index measured below the gap by 3% on average, while Abbe numbers were about a quarter too high, and absorption near the edge was often only half the measured."}, "notes": ["The onsets share the error of HSE06's gap. In our tests on 150 semiconductors to which it gave 1 to 4 eV, HSE06 missed the measured gap by 0.3 eV on average, and was up to about 1 eV too narrow in ionic ones.", "The remaining notes are on the crystal's structure and ground state.", "The gap in r²SCAN is typically 20 to 30% too narrow, by our tests."], "caution": "Some of these results are doubtful; see the notes after them.", "values": {"refractive_index_at_long_wavelengths": 2.18, "electronic_permittivity": 4.77, "refractive_index_at_589_nm": 2.28, "refractive_index_at_589_nm_by_polarisation": {"across c": 2.28, "along c": 2.27}, "birefringence_at_long_wavelengths": 0.002, "birefringence_at_589_nm": 0.003, "abbe_number": 17, "onset_of_direct_absorption_at_1_per_μm_eV": 4.04, "onset_above_band_gap_eV": 0.87, "onset_of_direct_absorption_at_10_per_μm_eV": 4.15, "direct_absorption_at_589_nm_per_μm": 0, "efficiency_of_an_ideal_solar_cell_0.5_μm_thick_by_direct_absorption_percent": 0.4}, "structure": {"cell": {"a": 4.115, "c": 5.819}, "sites": [["Ca", "1a", 0, 0, 0], ["Ca", "1d", 0.5, 0.5, 0.5], ["Se", "1b", 0, 0, 0.5], ["S", "1c", 0.5, 0.5, 0]], "relaxed_in": "r²SCAN", "starting_structure": "a calculated one from the Alexandria database"}, "ground_state": {"method": "r²SCAN", "program": "dft", "energy_above_hull_meV_per_atom": 16, "magnetic_order": "none"}, "notes_on_the_results": {"notes": ["Every transition is moved up by 0.54 eV, which makes the least direct gap 3.18 eV, as in HSE06. That is also its band gap.", "The transition across r²SCAN's least direct gap, at Γ, is weak: its Kane energy 2|p|²/m is 0.18 eV, as a mean over polarisations (0.27 across c and 0.00 along c). That is summed over the 3 transitions within about 0.03 eV of the lowest. The first transition at that point whose mean Kane energy is 1 eV or more lies 0.90 eV higher.", "Direct absorption that is under 1 per μm, but can still matter in a thick piece, begins at the least direct gap of 3.18 eV.", "The polarisations' onsets lie close together: their spread, from where one reaches 1 per μm to where all do, is 0.03 eV.", "Up to 10 eV, the mean ε₂, smoothed by 0.1 eV, has a peak of 7.7 at 7.0 eV.", "Sunlight (AM1.5G) offers 1.1 mA/cm² above the band gap of 3.18 eV, of which a film 500 nm thick on a mirror, with no reflection at its front, absorbs 0.2. With only the radiative loss of a perfect absorber with that gap, a film's efficiency would be 0.4%.", "Spin–orbit coupling, which is left out, narrows the band gap by 0.09 eV, and may move the onsets by as much.", "The remaining notes are on the crystal's structure and ground state.", "Another structure of this formula, one from Alexandria in space group R-3m, lies 9 meV per atom below the crystal."]}, "run_times": {"this_property": ["HSE06 single point with band energies (4 atoms, 108 k-points, bands at 1 k-point): 9 s on 16 vCPUs (AMD EPYC).", "r²SCAN single point with independent-particle optics (4 atoms, 245 k-points, 50 bands, k·p interpolation between the k-points): 18 s on 4 vCPUs (AMD EPYC).", "r²SCAN single point with independent-particle optics (4 atoms, 245 k-points, 1 k-point for the optics, 19 empty bands): 6 s on 4 vCPUs (AMD EPYC).", "Together these used 4.0 vCPU-minutes."]}}